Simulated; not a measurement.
{"series": "The ions of MoOₙ(NH2)2, in the gas", "what_changes": "the number of O ligands, n", "about": "These values are gathered from the members' own records, and the series may have further members that aren't given here. A pair of members is compared in the methods that have both. The methods disagree on it if two put it in opposite orders, each by more than any stated margin, and it's otherwise too close to tell if one is within that margin. Signs are counted likewise. A percentage is null where the mean size is within the margin. Agreement between methods doesn't show that they're right.", "quantities": [{"quantity": "the vertical ionisation energy, in eV", "methods_and_checks": ["Single points in PySCF, in a triple-zeta basis with diffuse functions (quadruple zeta for CCSD(T)), on ωB97X-D3(BJ) structures, with a shared spin–orbit shift and, unless the value is vertical, zero-point energy. A member may never have been made. The check that follows covers only the members that are marked as within it. On 24 measured vertical ionisation energies of transition metals' compounds (d⁰ and d¹⁰ halides and oxides, metallocenes and two carbonyls), ωB97M-V is off by a mean of 0.22 eV (2.3%), which passes the limit of 5% that was set beforehand, as do its trends."], "members": [{"member": "Mo(NH2)2", "ωB97M-V": 7.19, "PBE0-D3(BJ)": 7.22, "r²SCAN-D4": 7.23, "B2GP-PLYP-D3(BJ)": 7.21, "CCSD(T)": 7.27}, {"member": "MoO(NH2)2", "note": "The methods disagree on the spin of MoO(NH2)2: the triplet is lower in PBE0-D3(BJ) and r²SCAN-D4, by up to 0.11 eV. The relaxed MoO(NH2)2 is taken as the singlet in every method.", "ωB97M-V": 7.18, "PBE0-D3(BJ)": 6.9, "r²SCAN-D4": 6.71, "B2GP-PLYP-D3(BJ)": 6.9, "CCSD(T)": 7.0}, {"member": "MoO2(NH2)2", "note": "In the reference determinant of B2GP-PLYP-D3(BJ), MoO2(NH2)2⁺ at the neutral's structure is a mixture of spins (⟨S²⟩ is 0.97, against 0.75 for a pure doublet), which makes B2GP-PLYP-D3(BJ) less sure.", "ωB97M-V": 9.83, "PBE0-D3(BJ)": 9.58, "r²SCAN-D4": 9.41, "B2GP-PLYP-D3(BJ)": 9.74, "CCSD(T)": 9.69}], "agreement": {"margin": 0.05, "all methods": {"on_each_member's_sign": {"agree": 3, "disagree": 0}, "on_each_pair's_order": {"agree": 2, "disagree": 0, "too_close_to_tell": 1}}, "PBE0-D3(BJ) against ωB97M-V": {"on_each_member's_sign": {"agree": 3, "disagree": 0}, "on_each_pair's_order": {"agree": 2, "disagree": 0, "too_close_to_tell": 1}, "mean_difference": -0.167, "mean_absolute_difference_as_percent_of_the_mean_size": 2.3, "mean_absolute_difference_in_changes_between_members_as_percent_of_their_mean_size": 11.7}, "r²SCAN-D4 against ωB97M-V": {"on_each_member's_sign": {"agree": 3, "disagree": 0}, "on_each_pair's_order": {"agree": 2, "disagree": 0, "too_close_to_tell": 1}, "mean_difference": -0.283, "mean_absolute_difference_as_percent_of_the_mean_size": 3.8, "mean_absolute_difference_in_changes_between_members_as_percent_of_their_mean_size": 19.2}, "B2GP-PLYP-D3(BJ) against ωB97M-V": {"on_each_member's_sign": {"agree": 3, "disagree": 0}, "on_each_pair's_order": {"agree": 2, "disagree": 0, "too_close_to_tell": 1}, "mean_difference": -0.117, "mean_absolute_difference_as_percent_of_the_mean_size": 1.6, "mean_absolute_difference_in_changes_between_members_as_percent_of_their_mean_size": 11.3}, "CCSD(T) against ωB97M-V": {"on_each_member's_sign": {"agree": 3, "disagree": 0}, "on_each_pair's_order": {"agree": 2, "disagree": 0, "too_close_to_tell": 1}, "mean_difference": -0.08, "mean_absolute_difference_as_percent_of_the_mean_size": 1.7, "mean_absolute_difference_in_changes_between_members_as_percent_of_their_mean_size": 9.8}}}, {"quantity": "the adiabatic ionisation energy, in eV", "methods_and_checks": ["Single points in PySCF, in a triple-zeta basis with diffuse functions (quadruple zeta for CCSD(T)), on ωB97X-D3(BJ) structures, with a shared spin–orbit shift and, unless the value is vertical, zero-point energy. A member may never have been made. Each ion has the lowest form that any start reached. Other isomers weren't searched for, and may lie lower. The check that follows covers only the members that are marked as within it. On 23 measured adiabatic ionisation energies of transition metals' compounds (small oxides, carbonyls, Cp compounds and three monofluorides), ωB97M-V is off by a mean of 0.22 eV (2.9%), which passes the limit of 5% that was set beforehand, as do its trends."], "members": [{"member": "Mo(NH2)2", "ωB97M-V": 6.84, "PBE0-D3(BJ)": 6.82, "r²SCAN-D4": 6.78, "B2GP-PLYP-D3(BJ)": 6.8, "CCSD(T)": 6.9}, {"member": "MoO(NH2)2", "note": "The methods disagree on the spin of MoO(NH2)2: the triplet is lower in PBE0-D3(BJ) and r²SCAN-D4, by up to 0.11 eV. The relaxed MoO(NH2)2 is taken as the singlet in every method.", "ωB97M-V": 7.13, "PBE0-D3(BJ)": 6.86, "r²SCAN-D4": 6.71, "B2GP-PLYP-D3(BJ)": 6.9, "CCSD(T)": 7.02}, {"member": "MoO2(NH2)2", "ωB97M-V": 9.57, "PBE0-D3(BJ)": 9.45, "r²SCAN-D4": 9.33, "B2GP-PLYP-D3(BJ)": 9.44, "CCSD(T)": 9.5}], "agreement": {"margin": 0.05, "all methods": {"on_each_member's_sign": {"agree": 3, "disagree": 0}, "on_each_pair's_order": {"agree": 2, "disagree": 1}}, "PBE0-D3(BJ) against ωB97M-V": {"on_each_member's_sign": {"agree": 3, "disagree": 0}, "on_each_pair's_order": {"agree": 2, "disagree": 0, "too_close_to_tell": 1}, "mean_difference": -0.137, "mean_absolute_difference_as_percent_of_the_mean_size": 1.7, "mean_absolute_difference_in_changes_between_members_as_percent_of_their_mean_size": 9.2}, "r²SCAN-D4 against ωB97M-V": {"on_each_member's_sign": {"agree": 3, "disagree": 0}, "on_each_pair's_order": {"agree": 2, "disagree": 1}, "mean_difference": -0.24, "mean_absolute_difference_as_percent_of_the_mean_size": 3.1, "mean_absolute_difference_in_changes_between_members_as_percent_of_their_mean_size": 13.2}, "B2GP-PLYP-D3(BJ) against ωB97M-V": {"on_each_member's_sign": {"agree": 3, "disagree": 0}, "on_each_pair's_order": {"agree": 3, "disagree": 0}, "mean_difference": -0.133, "mean_absolute_difference_as_percent_of_the_mean_size": 1.7, "mean_absolute_difference_in_changes_between_members_as_percent_of_their_mean_size": 7.0}, "CCSD(T) against ωB97M-V": {"on_each_member's_sign": {"agree": 3, "disagree": 0}, "on_each_pair's_order": {"agree": 3, "disagree": 0}, "mean_difference": -0.04, "mean_absolute_difference_as_percent_of_the_mean_size": 1.0, "mean_absolute_difference_in_changes_between_members_as_percent_of_their_mean_size": 6.2}}}, {"quantity": "the adiabatic electron affinity, in eV", "methods_and_checks": ["Single points in PySCF, in a triple-zeta basis with diffuse functions (quadruple zeta for CCSD(T)), on ωB97X-D3(BJ) structures, with a shared spin–orbit shift and, unless the value is vertical, zero-point energy. A member may never have been made. Each ion has the lowest form that any start reached. Other isomers weren't searched for, and may lie lower. The check that follows covers only the members that are marked as within it. On 36 measured adiabatic electron affinities of transition metals' compounds (mostly oxides and carbonyls, with only two halides), ωB97M-V is off by a mean of 0.20 eV (9.8%), which passes the limit of 12% that was set beforehand, as do its trends."], "members": [{"member": "Mo(NH2)2", "note": "In the reference determinant of B2GP-PLYP-D3(BJ), Mo(NH2)2⁻ is a mixture of spins (⟨S²⟩ is 4.19, against 3.75 for a pure quartet), which makes B2GP-PLYP-D3(BJ) less sure.", "ωB97M-V": 0.54, "PBE0-D3(BJ)": 0.3, "r²SCAN-D4": 0.26, "B2GP-PLYP-D3(BJ)": 0.42, "CCSD(T)": 0.58}, {"member": "MoO(NH2)2", "note": "The methods disagree on the spin of MoO(NH2)2: the triplet is lower in PBE0-D3(BJ) and r²SCAN-D4, by up to 0.11 eV. The relaxed MoO(NH2)2 is taken as the singlet in every method.", "ωB97M-V": 0.91, "PBE0-D3(BJ)": 0.91, "r²SCAN-D4": 0.87, "B2GP-PLYP-D3(BJ)": 0.87, "CCSD(T)": 0.94}, {"member": "MoO2(NH2)2", "ωB97M-V": 1.19, "PBE0-D3(BJ)": 1.03, "r²SCAN-D4": 0.89, "B2GP-PLYP-D3(BJ)": 0.86, "CCSD(T)": 1.05}], "agreement": {"margin": 0.05, "all methods": {"on_each_member's_sign": {"agree": 3, "disagree": 0}, "on_each_pair's_order": {"agree": 2, "disagree": 0, "too_close_to_tell": 1}}, "PBE0-D3(BJ) against ωB97M-V": {"on_each_member's_sign": {"agree": 3, "disagree": 0}, "on_each_pair's_order": {"agree": 3, "disagree": 0}, "mean_difference": -0.133, "mean_absolute_difference_as_percent_of_the_mean_size": 15.2, "mean_absolute_difference_in_changes_between_members_as_percent_of_their_mean_size": 36.9}, "r²SCAN-D4 against ωB97M-V": {"on_each_member's_sign": {"agree": 3, "disagree": 0}, "on_each_pair's_order": {"agree": 2, "disagree": 0, "too_close_to_tell": 1}, "mean_difference": -0.207, "mean_absolute_difference_as_percent_of_the_mean_size": 23.5, "mean_absolute_difference_in_changes_between_members_as_percent_of_their_mean_size": 40.0}, "B2GP-PLYP-D3(BJ) against ωB97M-V": {"on_each_member's_sign": {"agree": 3, "disagree": 0}, "on_each_pair's_order": {"agree": 2, "disagree": 0, "too_close_to_tell": 1}, "mean_difference": -0.163, "mean_absolute_difference_as_percent_of_the_mean_size": 18.6, "mean_absolute_difference_in_changes_between_members_as_percent_of_their_mean_size": 44.6}, "CCSD(T) against ωB97M-V": {"on_each_member's_sign": {"agree": 3, "disagree": 0}, "on_each_pair's_order": {"agree": 3, "disagree": 0}, "mean_difference": -0.0233, "mean_absolute_difference_as_percent_of_the_mean_size": 8.0, "mean_absolute_difference_in_changes_between_members_as_percent_of_their_mean_size": 27.7}}}, {"quantity": "the peak of the total cross section for ionisation by electrons, in Å²", "methods_and_checks": ["The binary-encounter-Bethe (BEB) model, on PySCF's Hartree–Fock orbitals with its threshold moved to DFT's ionisation energy, or on G₀W₀'s levels from ωB97X-D3(BJ). Both have core potentials beyond Ne. On 1 measured peak cross section of a transition metal's compound, BEB on Hartree–Fock's levels is off by 0.30 Å² (2.0%), but that is too few to judge."], "members": [{"member": "Mo(NH2)2", "BEB on Hartree–Fock's levels": 10.7, "BEB on G₀W₀'s levels": 12.7}, {"member": "MoO(NH2)2", "note": "The methods disagree on the spin of MoO(NH2)2: the triplet is lower in PBE0-D3(BJ) and r²SCAN-D4, by up to 0.11 eV. The relaxed MoO(NH2)2 is taken as the singlet in every method.", "BEB on Hartree–Fock's levels": 11.4, "BEB on G₀W₀'s levels": 13.1}, {"member": "MoO2(NH2)2", "BEB on Hartree–Fock's levels": 11.2, "BEB on G₀W₀'s levels": 13.3}], "agreement": {"BEB on G₀W₀'s levels against BEB on Hartree–Fock's levels": {"on_each_member's_sign": {"agree": 3, "disagree": 0}, "on_each_pair's_order": {"agree": 2, "disagree": 1}, "mean_difference": 1.93, "mean_absolute_difference_as_percent_of_the_mean_size": 17.4, "mean_absolute_difference_in_changes_between_members_as_percent_of_their_mean_size": 57.1}}}, {"quantity": "the mean static electronic polarisability, in Å³", "methods_and_checks": ["ωB97M-V without its VV10 term, in PySCF, with all electrons in x2c-TZVPPall and diffuse functions. The polarisability is the electronic part alone, from the dipole in small static fields. The check that follows covers only the members that are marked as within it. On 16 measured polarisabilities (of hydrides, halides, three metallocenes and OsO4), ωB97M-V is off by a mean of 0.31 Å³ (3.6%), which passes the limit of 6% that was set beforehand, as do its trends."], "members": [{"member": "Mo(NH2)2", "ωB97M-V": 10.8}, {"member": "MoO(NH2)2", "note": "The methods disagree on the spin of MoO(NH2)2: the triplet is lower in PBE0-D3(BJ) and r²SCAN-D4, by up to 0.11 eV. The relaxed MoO(NH2)2 is taken as the singlet in every method.", "ωB97M-V": 9.97}, {"member": "MoO2(NH2)2", "ωB97M-V": 9.57}]}]}